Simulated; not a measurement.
{"material": "amorphous As₃₅Sb₆Te₅₉", "family": "selector and phase-change alloys", "design": {"base": "Te", "second": "Sb", "second_percent": 6, "third": "As", "third_percent": 35, "fourth": null, "fourth_percent": 0}, "nominal_atomic_percent": {"As": 35.0, "Sb": 6.0, "Te": 59.0}, "method": "One cell of this glass, which learned potentials quenched from the melt and DFT then relaxed. One cell's values scatter about the glass's. The melts were cooled under a load, which was chosen to bring six trial glasses near their measured densities. So fast a quench leaves more disorder than a real glass has, and the composition may really crystallise or unmix. VASP then calculated the cells in r²SCAN+rVV10 at one k-point, without spin. A cell counts as relaxed if no force is over 0.15 eV/Å. A learned potential proposes how the ions follow a strain or a field, and directions in which it slides are pinned. That can leave one cell's modulus a fifth too high. The moduli are Voigt's averages, an upper bound. Neighbours are counted within 0.4 Å of the sum of their covalent radii but not across four-membered rings, and their means are over the atoms. The mean bond length averages each kind of bond's median. The formation energy is from the elements' crystals and molecules, whose runs had their own cutoff and k-meshes, with no correction. The electrons' responses are plain r²SCAN's. The spectrum is of independent electrons on a finer mesh, with the empty bands raised by HSE06's shift. Tauc's line is fitted where α is 100,000 to 400,000 per cm. The index is at 1550 nm, from that spectrum alone. The index leaves out the defects' absorption, below the Tauc gap or under 0.25 eV in r²SCAN. A nearly gapless cell's index can be a fifth from the others'.", "check_against_measurements": {"summary": "Against measurements on chalcogenide films and glasses, this method's mean error, and its root-mean-square error in a change, were: density 3% low and 4% (32 cases, and 1 with no value); Young's modulus 14% low and 20% (32 cases); index 7% high and 11% (18 cases); dielectric constant κ 4% high and 24% (8 cases, and 2 with no value); Tauc gap 22% low and 29% (27 cases). Over amorphous materials of all sorts, they were 1% high and 2% for 50 bond lengths, and 1% high and 13% for 53 coordination numbers. Between like materials the Tauc gap did no better than predicting no change. There were too few cases to judge dielectric constant κ. No formation energy or thermal conductivity was compared.", "properties": {"density": {"bar": "met", "least_change_taken_as_resolved": "10%"}, "Young's modulus": {"bar": "missed, with an error in a change of 20%, against a bar of 13% and 44% for predicting no change", "least_change_taken_as_resolved": "22%"}, "refractive index": {"bar": "missed, with an error in a change of 11%, against a bar of 3.5% and 22% for predicting no change", "least_change_taken_as_resolved": "13%"}, "mean bond length": {"bar": "missed, with an error in a change of 2.7% among films, against a bar of 2% and 22% for predicting no change", "least_change_taken_as_resolved": "4%"}, "mean coordination number": {"bar": "missed, with an error in a change of 13% (15% among films), against a bar of 10% and 69% for predicting no change", "least_change_taken_as_resolved": "17%"}}, "failed": {"Tauc gap, between like materials": "an error in a change of 29%, against a bar of 9% and 24% for predicting no change"}}, "atoms_in_the_cell": {"As": 34, "Sb": 6, "Te": 58}, "density_g_per_cm3": 5.604, "youngs_modulus_gpa": 22.634, "mean_coordination": 2.571, "mean_bond_length_angstrom": 2.722, "formation_energy_ev_per_atom": 0.097, "refractive_index": 5.166, "tauc_gap_ev": 0.455, "bulk_modulus_gpa": 17.005, "shear_modulus_gpa": 8.854, "hse06_gap_between_levels_at_gamma_ev": 0.705, "failures": ["It gave no response to a field. Its Born charges missed their sum rule by over 0.1 e an atom, as a stalled run's can, and it is left out."], "structure_from_the_learned_potential": {"cubic_cell_side_angstrom": 14.531, "positions_angstrom": {"As": [[12.755, 5.746, 8.897], [6.295, 2.665, 0.861], [5.174, 10.568, 8.258], [10.62, 6.642, 9.935], [5.802, 0.872, 7.016], [10.445, 12.886, 10.159], [6.052, 8.748, 5.121], [11.532, 12.23, 14.474], [7.539, 4.027, 9.233], [5.318, 5.079, 9.842], [6.722, 12.202, 9.243], [5.935, 1.357, 9.446], [2.041, 0.993, 6.442], [5.511, 3.166, 6.187], [12.7, 8.565, 0.863], [10.628, 7.21, 0.77], [14.144, 6.593, 1.164], [10.489, 13.102, 4.319], [4.198, 8.311, 11.126], [7.611, 6.854, 4.656], [0.248, 14.172, 13.856], [12.356, 3.52, 10.072], [8.798, 8.379, 3.129], [7.695, 10.645, 10.89], [9.192, 12.201, 12.195], [13.808, 11.701, 11.012], [13.391, 6.011, 3.478], [12.583, 13.885, 11.074], [6.864, 9.932, 3.059], [8.184, 0.986, 6.411], [13.259, 0.295, 8.805], [3.912, 14.117, 13.608], [14.486, 2.312, 9.645], [1.804, 7.66, 1.657]], "Sb": [[2.45, 8.541, 7.41], [3.096, 11.02, 13.381], [12.395, 0.937, 1.61], [14.462, 12.008, 5.93], [6.945, 0.525, 2.344], [12.978, 2.36, 5.446]], "Te": [[3.772, 2.817, 9.517], [2.207, 14.423, 1.103], [3.511, 5.828, 4.604], [4.487, 14.519, 3.586], [5.188, 8.407, 1.74], [7.6, 14.301, 12.531], [7.914, 5.912, 12.757], [10.875, 5.345, 2.93], [1.745, 4.868, 13.204], [0.941, 10.259, 2.39], [1.713, 0.209, 11.77], [12.702, 9.165, 3.429], [11.794, 10.081, 11.766], [2.143, 6.426, 9.519], [4.76, 13.622, 10.283], [12.403, 3.911, 0.343], [9.59, 10.967, 1.141], [5.193, 5.455, 12.536], [1.001, 6.833, 5.6], [0.986, 13.486, 8.233], [10.824, 9.172, 9.265], [0.616, 0.045, 4.45], [10.651, 1.284, 3.81], [14.233, 6.868, 10.811], [11.631, 12.704, 6.645], [6.286, 13.032, 0.306], [14.386, 2.844, 13.198], [6.239, 7.884, 9.512], [11.322, 4.605, 6.069], [2.782, 10.733, 5.154], [12.958, 12.719, 2.133], [11.378, 5.875, 13.133], [10.031, 9.836, 4.919], [9.026, 8.97, 13.88], [5.898, 9.903, 12.743], [4.351, 12.469, 6.629], [10.799, 2.684, 8.132], [2.079, 8.274, 13.597], [3.651, 2.703, 4.348], [9.096, 0.575, 9.901], [0.728, 3.209, 7.235], [8.612, 3.477, 11.603], [6.555, 5.84, 2.528], [0.091, 11.495, 13.553], [7.578, 2.881, 4.555], [14.474, 3.518, 3.316], [4.842, 6.492, 7.09], [10.198, 0.284, 14.468], [8.871, 2.923, 0.369], [2.877, 4.869, 1.167], [12.892, 8.052, 6.673], [3.075, 10.536, 10.017], [7.993, 13.195, 5.247], [4.924, 2.046, 13.229], [14.409, 9.811, 8.1], [7.817, 9.66, 6.824], [3.628, 11.053, 1.687], [8.731, 6.142, 8.145]]}}, "structure_relaxed_by_dft": {"cubic_cell_side_angstrom": 14.681, "positions_angstrom": {"As": [[12.864, 5.417, 8.729], [5.934, 2.598, 1.199], [5.396, 10.831, 8.351], [10.773, 6.435, 9.765], [5.887, 0.782, 7.308], [10.624, 13.001, 10.179], [6.115, 9.06, 5.203], [11.487, 13.046, 14.449], [7.535, 4.115, 9.436], [5.419, 5.326, 10.209], [7.043, 12.42, 9.301], [6.14, 1.5, 9.679], [2.148, 0.71, 6.684], [5.447, 3.052, 6.416], [12.864, 8.58, 0.876], [10.747, 7.376, 0.571], [14.15, 6.451, 0.877], [10.663, 13.265, 4.351], [4.533, 8.619, 11.262], [7.488, 7.004, 4.932], [0.138, 14.409, 13.863], [12.373, 3.291, 10.006], [8.801, 8.271, 3.181], [7.948, 10.772, 10.929], [9.322, 12.398, 12.255], [14.034, 11.7, 11.125], [13.65, 5.69, 3.233], [12.78, 13.862, 11.146], [7.066, 10.036, 3.066], [8.227, 0.854, 6.462], [13.515, 0.09, 8.858], [3.728, 14.387, 13.704], [14.582, 2.225, 9.688], [1.643, 7.508, 1.531]], "Sb": [[2.531, 8.56, 7.626], [2.772, 11.05, 13.579], [11.901, 1.819, 1.677], [0.134, 11.916, 6.0], [6.825, 0.338, 2.429], [13.308, 2.186, 5.487]], "Te": [[3.866, 2.725, 9.633], [1.985, 14.572, 1.049], [3.66, 5.784, 4.608], [4.336, 14.538, 3.725], [5.155, 8.725, 1.795], [7.655, 14.494, 12.759], [8.299, 6.374, 12.656], [11.052, 5.253, 3.241], [1.714, 4.624, 13.306], [0.095, 10.904, 3.044], [1.808, 0.338, 11.902], [12.837, 8.988, 3.508], [11.895, 10.101, 11.607], [2.176, 6.268, 9.513], [5.376, 13.794, 10.796], [11.927, 4.265, 14.092], [10.347, 11.326, 1.395], [5.656, 5.607, 12.884], [1.088, 7.319, 5.445], [1.141, 13.517, 8.479], [10.939, 9.045, 9.172], [0.752, 14.479, 4.644], [10.636, 1.297, 4.16], [14.37, 6.434, 10.678], [11.847, 12.672, 6.605], [6.085, 12.951, 0.431], [14.211, 2.91, 13.29], [6.434, 7.83, 9.544], [11.87, 4.715, 5.903], [2.899, 10.738, 5.25], [13.062, 13.899, 1.767], [11.796, 6.831, 12.865], [10.129, 9.764, 4.941], [9.244, 9.423, 14.44], [6.12, 10.165, 12.756], [4.557, 12.554, 6.571], [10.879, 2.204, 8.118], [2.019, 8.321, 13.7], [3.662, 2.503, 4.514], [9.488, 0.697, 10.046], [0.862, 3.046, 7.297], [8.946, 3.883, 11.614], [6.087, 5.855, 3.027], [14.56, 11.662, 13.811], [7.526, 2.766, 4.744], [14.558, 3.151, 3.064], [4.939, 6.616, 7.119], [9.737, 0.486, 0.212], [8.391, 3.278, 0.805], [2.786, 5.135, 1.131], [13.334, 7.985, 6.813], [3.33, 10.704, 10.089], [8.168, 13.213, 5.23], [5.003, 2.025, 13.466], [14.648, 9.826, 8.414], [7.99, 9.718, 6.937], [3.877, 11.35, 1.625], [8.859, 5.968, 8.005]]}}, "run_times": ["melt and quench on a learned NEP in LAMMPS, and an anneal on PET-MAD-S 1.6, 6 runs (98 to 102 atoms): 1,138 to 1,209 s each on 4 vCPUs (AMD EPYC).", "r²SCAN+rVV10 relaxation in VASP, 6 runs (98 to 102 atoms): 1,465 to 2,912 s each on 16 vCPUs (AMD EPYC, Intel Xeon).", "r²SCAN response to a field in VASP, with no result, 3 runs: 80 to 17,025 s each on 16 vCPUs (AMD EPYC, Intel Xeon).", "r²SCAN+rVV10 elastic constants in VASP, 6 runs (98 to 102 atoms): 906 to 1,955 s each on 16 vCPUs (AMD EPYC, Intel Xeon).", "HSE06 levels in VASP, 4 runs (98 to 102 atoms): 209 to 349 s each on 16 vCPUs (AMD EPYC, Intel Xeon).", "r²SCAN optical spectrum in VASP, 4 runs (98 to 102 atoms): 495 to 674 s each on 16 vCPUs (AMD EPYC, Intel Xeon).", "r²SCAN response to a field in VASP (98 atoms): 4,490 s on 16 vCPUs (AMD EPYC)."]}